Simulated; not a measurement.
{"series": "Displacing an atom A, bonded to 4 X, in crystals AX of the wurtzite structure, with the kick's direction fixed (about 3° off the line of one of its bonds, towards that neighbour, 3° from pointing at a bonded neighbour)", "what_changes": "the crystal", "about": "These values are gathered from the members' own records, and the series may have further members that aren't given here. A pair of members is compared in the methods that have both. The methods disagree on it if two put it in opposite orders, each by more than any stated margin, and it's otherwise too close to tell if one is within that margin. Signs are counted likewise. A percentage is null where the mean size is within the margin. Agreement between methods doesn't show that they're right.", "quantities": [{"quantity": "the threshold displacement energy for any lasting damage, in eV", "methods_and_checks": ["Molecular dynamics in r²SCAN, in VASP, from rest, in cells of about 140 to 200 atoms. The damage may be among any of the crystal's elements, and not only the struck one. In tetrahedral semiconductors this method passed its check against measurements. It sets r²SCAN's least threshold for a vacancy and an interstitial, over 10 to 16 directions, against one study's least threshold for each atom, as measured by irradiation with electrons: Si in Si, 10.4 against 12.9 eV (−19%, Loferski and Rappaport, Phys. Rev. 111, 432 (1958)); Ge in Ge, 9.52 against 14.5 eV (−34%, Loferski and Rappaport, Phys. Rev. 111, 432 (1958)); C in diamond, 31.1 against 35 eV (−11%, Phys. Rev. B 14, 3690 (1976)); C in SiC (3C), 18 against 21 eV (−14%, Limoge, C. R. Physique 9, 370 (2008)); As in GaAs, 10.4 against 10 eV (+4%, Barry et al., IEEE Trans. Nucl. Sci. 37, 1726 (1990)); P in InP, 10.4 against 8 eV (+30%, Massarani and Bourgoin, Phys. Rev. B 34, 2470 (1986)); Ga in GaN, 23.7 against 19 eV (+25%, IEEE Trans. Nucl. Sci. (2002)). The median error is 19%, against a pass mark of 25%. Of the 13 pairs whose measured values differ by a factor of 1.5 or more, 11 are in the right order, against a mark of 80%, and the error in their log ratios is 32% of those ratios' size, against a mark of 50%. Our rule for an empty site was changed after InP's first results had been seen. That is 7 of the 14 atoms that were planned, and the rest were left out for their cost and their little use in chips. Indium in InP wasn't among them, as its two measurements disagree (3 to 4 eV, and 6.7), but our 10.4 eV is at least 55% over both, and with 6.7 the pairs' order would just miss its mark. Our damage may be among any element and has to last only a picosecond or less, whereas a measurement is put down to one element, and sees only defects that last far longer."], "members": [{"member": "Al in AlN", "note": "The site that is emptied is one of N. In this direction the damage was watched three times as long as in others, since that of one kick had healed, or seemed to change, after the usual time.", "r²SCAN": 26.0}, {"member": "Ga in GaN", "r²SCAN": 26.0}]}, {"quantity": "the threshold displacement energy for a vacancy and an interstitial, in eV", "methods_and_checks": ["Molecular dynamics in r²SCAN, in VASP, from rest, in cells of about 140 to 200 atoms. The damage may be among any of the crystal's elements, and not only the struck one. In tetrahedral semiconductors this method passed its check against measurements. It sets r²SCAN's least threshold for a vacancy and an interstitial, over 10 to 16 directions, against one study's least threshold for each atom, as measured by irradiation with electrons: Si in Si, 10.4 against 12.9 eV (−19%, Loferski and Rappaport, Phys. Rev. 111, 432 (1958)); Ge in Ge, 9.52 against 14.5 eV (−34%, Loferski and Rappaport, Phys. Rev. 111, 432 (1958)); C in diamond, 31.1 against 35 eV (−11%, Phys. Rev. B 14, 3690 (1976)); C in SiC (3C), 18 against 21 eV (−14%, Limoge, C. R. Physique 9, 370 (2008)); As in GaAs, 10.4 against 10 eV (+4%, Barry et al., IEEE Trans. Nucl. Sci. 37, 1726 (1990)); P in InP, 10.4 against 8 eV (+30%, Massarani and Bourgoin, Phys. Rev. B 34, 2470 (1986)); Ga in GaN, 23.7 against 19 eV (+25%, IEEE Trans. Nucl. Sci. (2002)). The median error is 19%, against a pass mark of 25%. Of the 13 pairs whose measured values differ by a factor of 1.5 or more, 11 are in the right order, against a mark of 80%, and the error in their log ratios is 32% of those ratios' size, against a mark of 50%. Our rule for an empty site was changed after InP's first results had been seen. That is 7 of the 14 atoms that were planned, and the rest were left out for their cost and their little use in chips. Indium in InP wasn't among them, as its two measurements disagree (3 to 4 eV, and 6.7), but our 10.4 eV is at least 55% over both, and with 6.7 the pairs' order would just miss its mark. Our damage may be among any element and has to last only a picosecond or less, whereas a measurement is put down to one element, and sees only defects that last far longer."], "members": [{"member": "Al in AlN", "note": "The site that is emptied is one of N. In this direction the damage was watched three times as long as in others, since that of one kick had healed, or seemed to change, after the usual time.", "r²SCAN": 26.0}, {"member": "Ga in GaN", "r²SCAN": 26.0}]}, {"quantity": "the energy stored in the relaxed damage that the weakest damaging kick leaves, in eV", "methods_and_checks": ["Single points in VASP, without spin, on the damage that r²SCAN's molecular dynamics left, relaxed in r²SCAN. The members' damage may be of different kinds. These energies haven't been checked against measurements."], "members": [{"member": "Al in AlN", "note": "The site that is emptied is one of N. In this direction the damage was watched three times as long as in others, since that of one kick had healed, or seemed to change, after the usual time.", "r²SCAN": 9.27, "PBEsol": 8.49, "RPBE": 8.8, "HSE06": 9.0}, {"member": "Ga in GaN", "r²SCAN": 14.16, "PBEsol": 13.06, "RPBE": 13.81, "HSE06": 14.13}], "agreement": {"margin": 0.2, "all methods": {"on_each_member's_sign": {"agree": 2, "disagree": 0}, "on_each_pair's_order": {"agree": 1, "disagree": 0}}, "PBEsol against r²SCAN": {"on_each_member's_sign": {"agree": 2, "disagree": 0}, "on_each_pair's_order": {"agree": 1, "disagree": 0}, "mean_difference": -0.94, "mean_absolute_difference_as_percent_of_the_mean_size": 8.0, "mean_absolute_difference_in_changes_between_members_as_percent_of_their_mean_size": 6.5}, "RPBE against r²SCAN": {"on_each_member's_sign": {"agree": 2, "disagree": 0}, "on_each_pair's_order": {"agree": 1, "disagree": 0}, "mean_difference": -0.41, "mean_absolute_difference_as_percent_of_the_mean_size": 3.5, "mean_absolute_difference_in_changes_between_members_as_percent_of_their_mean_size": 2.5}, "HSE06 against r²SCAN": {"on_each_member's_sign": {"agree": 2, "disagree": 0}, "on_each_pair's_order": {"agree": 1, "disagree": 0}, "mean_difference": -0.15, "mean_absolute_difference_as_percent_of_the_mean_size": 1.3, "mean_absolute_difference_in_changes_between_members_as_percent_of_their_mean_size": 4.9}}}]}